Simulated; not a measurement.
{"formula": "SrF2", "space_group": "Fm-3m", "property": "the elastic constants, and the bulk, shear and Young's moduli", "method": {"name": "small strains, starting from the crystal as relaxed in RPBE", "program": "our DFT code", "run_in": "RPBE", "as_run": ["Our DFT code strained the relaxed crystal, in RPBE."], "in_general": "The cell is strained slightly along each independent direction, its atoms are relaxed, and the elastic constants are read from the stresses, in the ground state's own method and magnetic order. The moduli are Hill's means for a dense polycrystal at 0 K. They say how a perfect crystal gives at first, and nothing of when it yields or breaks. Our DFT code, VASP or ABINIT gives the forces and stresses, and our own scripts fit the constants to them. Outside our DFT code they also relax the atoms, and they correct VASP's stress for its cutoff."}, "notes": ["Our DFT code strained the relaxed crystal, in RPBE."], "structure": {"cell": {"a": 5.964}, "sites": [["Sr", "4a", 0, 0, 0], ["F", "8c", 0.25, 0.25, 0.25]], "relaxed_in": "RPBE", "starting_structure": "a measured one from the Crystallography Open Database"}, "values": {"bulk_modulus_in_GPa": 55, "shear_modulus_in_GPa": 28, "Young's_modulus_in_GPa": 72}, "notes_on_the_results": {"notes": ["Elastic constants in GPa (atoms relaxed under strains of about 1%): C₁₁ = 104, C₁₂ = 29.9, C₄₄ = 23.3.", "A polycrystal, by Hill's mean: bulk modulus 54.7 GPa, shear modulus 28.1 GPa, Young's modulus 72.0 GPa, Poisson's ratio 0.28."]}, "run_times": {"this_calculation": ["Our DFT code, RPBE relaxation in a fixed cell for the elastic constants, 2 runs (3 atoms, 7×7×7 k-mesh, 3 steps): 3 s each on 4 vCPUs (Intel Xeon)."]}}